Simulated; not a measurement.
{"property": "core-level binding energies and their shifts (XPS)", "surface": "Si(100)-(2×1), with one H on each dimer atom", "species": "What this step leaves on the surface.", "step": "Ligand exchange on a hydrogen-ended face, on Si(100)-(2×1), with one H on each dimer atom: GaMe₃ binds at Si–H and loses Me as CH₄", "equation": "Si–H* + GaMe₃ → Si–GaMe₂* + CH₄", "notation": "A star marks what is bound to the surface. Me is methyl.", "molecules": ["GaMe₃, trimethylgallium (TMGa)", "CH₄, methane"], "structure_from": "r²SCAN+rVV10 in our DFT code relaxed it, after a search with a learned potential. In that functional the step's energy is -0.93 eV, where a negative one is downhill. That doesn't show that the step occurs, and the product may have lower forms.", "series": ["Core levels after a step on several surfaces: GaMe₃ binds at X–H and loses Me as CH₄, changing the surface", "Core levels after a step on Si(100)-(2×1), with one H on each dimer atom: MMe₃ binds at Si–H and loses Me as CH₄, changing the central atom M", "Core levels after a step on Si(100)-(2×1), with one H on each dimer atom: GaL₃ binds at Si–H and loses L as HL, changing the ligand L"], "slab": "The slab was cut from the bulk crystal, with 7 atomic layers and an H-capped back. The lowest 2 layers and their H are held. Here its cell has 56 Si, 29 H, Ga and 2 C in all, on 1.18 nm², which makes 0.85 of the added species per nm². This is the flat monohydride, whereas a wafer that was last cleaned in HF is rougher and richer in H.", "definition": "A binding energy is the energy that takes one electron out of that atom's core shell, with the other electrons relaxed and the nuclei held, as in the main line of an X-ray photoelectron spectrum (XPS). It counts from the clean face's vacuum level, with the substrate's own lines held where they are on the clean face, as spectra are aligned in practice. A measured spectrum counts from the sample's Fermi level, and so lies several eV lower, so it's the distances between the lines here, the substrate's included, that compare with one. A shift is this line less the other, so that a positive one is a higher binding energy. Its initial-state part is the change in the depth of the shell's Kohn–Sham level without a hole, and its final-state part is the rest, which is negative where the hole is better screened. Satellites, multiplets and vibrations are left out.", "method": "Plane-wave PAW DFT in VASP 6.6.1, in r²SCAN, HSE06 and PBEsol, all on that one structure, with a cutoff of 450 eV, real-space projectors, Gaussian smearing of 0.05 eV, a shifted 2×2 mesh, and the Coulomb kernel cut off across the vacuum. The PAW files are Si_GW, H, Ga_d and C. Each energy is the difference of two self-consistent total energies, with and without the hole (ΔSCF). The hole is spherical and has no spin, and the rest of the core is frozen. The runs have no spin. The electron leaves the slab. Our own classical correction turns the thin slab, with a hole in every cell, into a thick solid with one hole. It treats the hole as a charge in a layered dielectric (after Komsa and Pasquarello, Phys. Rev. Lett. 110, 095505, 2013), whose permittivity is the slab's own answer to a field in r²SCAN. With a hole the bands' fillings are held, with few or no empty bands, so VASP's warnings of too few bands and of their order are expected. The energy is minimised until a step gains under 3 meV, or for at most 16 steps (twice, if those still gain over 30), in PBEsol from the ground state's orbitals, and then in each other functional from the last one's. That aims at the state which grows out of the ground state, though where the hole pulls an empty level down, electrons can drift into it. HSE06 took one point of that mesh, plus r²SCAN's change from there to the whole mesh. Charges are Bader's, from critic2, and count the hole's own. They're only a rough guide to a shift, since a hole makes its atom's basin swell, and the border between two atoms of one element moves easily. So a species' gain of Bader electrons overstates what the hole draws from the slab, most of all where its atom is bonded to the surface. A bond here is a distance within about 0.4 Å of the sum of two covalent radii.", "scale": "The calculation gives only differences, so each functional is made to match one measured line of each element, which no shift depends on: Ga 2p3/2 at 1116.4 eV from the Fermi level in gallium (as given by the X-Ray Data Booklet), with HSE06 made to match r²SCAN on GaMe3 gas instead; C 1s at 290.84 eV in CH4 gas (as given by Wang and Chong, 2025); Si 2p3/2 at 107.1 eV in SiH4 gas (our estimate from the 107.3 eV that Ozaki et al., 2016 give for Si 2p, which we take for the doublet's centre). ", "known_errors": "Our lab check was on bare and ended faces of Si, Ge, diamond and SiC, small organic molecules on Si and Ge, and bare III–V faces. r²SCAN missed 31 measured shifts between two lines of one element in one sample by 0.12 eV on average, or 25% of their mean size (HSE06 by 0.12 eV and PBEsol by 0.14 eV), and by 0.6 at most, and had the right sign in 24 of the 25 of 0.2 eV or more. It missed 6 distances between lines of unlike elements by 0.17 eV on average, or 0.06% (HSE06 by 0.16 eV and PBEsol by 0.24 eV), and by 0.3 at most. In a change of those from one species or surface to another it missed by 0.23 eV, or 25% of the changes' mean size. That met our own marks. It had no case like this one, with such a species on this sort of substrate, so these values' errors may be larger. The scale of Ga is set in a metallic crystal, and carries over to other materials less well. On such scales r²SCAN's binding energies of gases were off from measurements by -0.1 to +0.1 eV for Sn, -1.2 to -0.3 eV for Ti, -1.1 to -0.3 eV for Cr, +0.3 to +0.4 eV for Fe and +0.2 to +0.9 eV for Co (at most 0.3%), and no other element was tested. A distance between such a line and another element's has that error too, and shifts between like compounds should be surer. On the molecules by which we chose the PAW files, r²SCAN's shifts differed on average from those of all-electron PySCF, whose whole core relaxes, by 0.04 eV for Ga (2%; 4 molecules; 0.29 eV in the final-state part alone), 0.05 eV for C (1%; 10 molecules; 0.03 eV in the final-state part alone) and 0.18 eV for Si (7%; 6 molecules; 0.11 eV in the final-state part alone). In tests on a few insulators and semiconductors, a line moved by 0.03 eV on average and 0.16 at most with the holes twice as far apart, at the same coverage (21 holes, in PBEsol); by 0.03 eV on average and 0.10 at most with a thicker slab (9 holes, in PBEsol); by 0.01 eV on average and 0.08 at most with a finer k-mesh (15 holes, in PBEsol); by 0.03 eV on average and 0.13 at most with a cutoff of 600 eV and exact projectors (9 holes, in r²SCAN). No shift of a surface species from a free molecule was checked against measurements, and such a one also has the error of the face's vacuum level. The lines are for this coverage, and include the field of the species in the other cells. In three PBEsol tests outside metals, a quarter of the coverage moved a line by 0.14 to 0.37 eV, or 14 to 27% of the species' change to the vacuum level. A line also depends on its structure: bonds 0.02 Å shorter moved one molecule's Hf 4f by 0.22 eV.", "substrate": {"about": "Its own lines are of a hole on one atom near the clean slab's middle, which is only 4 Å under its outermost atoms, moved by their initial-state shifts to the mean of that element's atoms there.", "binding_energy_eV": {"Si 2p3/2": {"r²SCAN": 103.85, "HSE06": 103.91, "PBEsol": 103.99}}, "standard_deviation_of_those_atoms'_levels_in_r²SCAN_eV": {"Si": 0.17}, "electronic_permittivity_in_the_slab's_middle_in_r²SCAN": 11.4, "change_of_the_vacuum_level_from_the_clean_face's_in_r²SCAN_eV": -0.25}, "lines": [{"line": "Ga 2p3/2", "atom": "Ga1", "which_is": "Ga in C2H6Ga, bonded to 2 C, and to Si of the surface", "atoms_like_it_with_itself": 1, "bond_lengths_ang": {"C": [1.96, 1.96], "surface Si": [2.4]}, "height_over_the_clean_face's_outermost_heavy_atom_ang": 2.3, "binding_energy_eV": {"r²SCAN": 1121.81, "HSE06": 1121.84, "PBEsol": 1121.68}, "shifts": [{"from": "free GaMe3's Ga bonded to 3 C", "eV": {"r²SCAN": -1.35, "HSE06": -1.31, "PBEsol": -1.4}, "initial-state_part_in_r²SCAN_eV": 0.84, "final-state_part_in_r²SCAN_eV": -2.19}], "in_r²SCAN": {"bader_charge_without_and_with_the_hole_e": [0.96, 0.87], "species'_gain_of_bader_electrons_with_the_hole": 0.73, "correction_for_the_hole's_images_already_included_eV": 2.76}}, {"line": "C 1s", "atom": "C2", "which_is": "C in C2H6Ga, bonded to 3 H and Ga", "atoms_like_it_with_itself": 2, "bond_lengths_ang": {"H": [1.09, 1.09, 1.09], "Ga": [1.96]}, "height_over_the_clean_face's_outermost_heavy_atom_ang": 3.6, "binding_energy_eV": {"r²SCAN": 288.57, "HSE06": 288.59, "PBEsol": 288.63}, "shifts": [{"from": "free GaMe3's C bonded to 3 H and Ga", "eV": {"r²SCAN": -1.01, "HSE06": -1.01, "PBEsol": -1.05}, "initial-state_part_in_r²SCAN_eV": 0.52, "final-state_part_in_r²SCAN_eV": -1.53}], "in_r²SCAN": {"bader_charge_without_and_with_the_hole_e": [-0.37, -1.21], "species'_gain_of_bader_electrons_with_the_hole": 0.36, "correction_for_the_hole's_images_already_included_eV": 3.1}}, {"line": "Si 2p3/2", "atom": "Si3", "which_is": "surface Si bonded to 3 Si, and to Ga of the species", "atoms_like_it_with_itself": 1, "bond_lengths_ang": {"Si": [2.36, 2.37, 2.41], "species Ga": [2.4]}, "height_over_the_clean_face's_outermost_heavy_atom_ang": 0.0, "binding_energy_eV": {"r²SCAN": 103.71, "HSE06": 103.78, "PBEsol": 103.88}, "shifts": [{"from": "the substrate's own line", "eV": {"r²SCAN": -0.14, "HSE06": -0.13, "PBEsol": -0.12}, "initial-state_part_in_r²SCAN_eV": -0.21, "final-state_part_in_r²SCAN_eV": 0.07}], "in_r²SCAN": {"bader_charge_without_and_with_the_hole_e": [-0.02, -1.3], "correction_for_the_hole's_images_already_included_eV": 2.48}}], "agreement_of_the_functionals": {"shifts_whose_sign_they_agree_on": 3, "shifts_whose_sign_they_disagree_on": 0, "their_mean_span": "0.05 eV, or 6% of the shifts' mean size"}, "clean_face's_top_atoms'_binding_energies_in_r²SCAN_eV": ["Si bonded to H and 3 Si, 0.0 Å deep: 104.12", "Si bonded to 4 Si, 1.2 Å deep: 103.87"], "structure": {"about": "In Å, with z along the outward normal. The atoms with lines are numbered, and the rest of the species and the slab's nearest atoms follow.", "cell_ang": [[10.872, 0.0, 0.0], [0.0, 10.872, 0.0], [0.0, 0.0, 24.0]], "atoms": ["Ga1 0.00 0.00 0.00", "C2 -0.34 -1.41 1.31", "Si3 0.60 -0.64 -2.24", "C -0.04 1.90 0.48", "H -0.03 2.55 -0.40", "H 0.86 2.12 1.07", "H -0.90 2.13 1.09", "H -0.90 -2.23 0.88", "H 0.63 -1.82 1.64", "H -0.86 -1.04 2.19", "Si 1.53 1.11 -3.51", "Si -1.17 -1.59 -3.50", "Si 2.29 -2.36 -2.28", "H -2.51 -3.00 -0.89", "H -2.77 2.69 -0.88", "H 2.94 2.43 -0.89", "H -0.03 -5.45 -0.88", "H 2.69 -2.75 -0.90", "Si 2.82 -0.15 -5.00", "Si 0.10 -2.88 -4.99", "Si -2.12 -3.38 -2.29"]}, "run_times": ["the ground state of a slab in VASP, in PBEsol and then r²SCAN, with its answer to a field (88 atoms): 391 s on 16 vCPUs (AMD EPYC).", "the ground state of a slab in VASP, in PBEsol and then r²SCAN and then HSE06 (88 atoms): 571 s on 16 vCPUs (AMD EPYC).", "a core hole of a slab in VASP, in PBEsol and then r²SCAN, 3 runs (88 atoms): 168 to 319 s each on 16 vCPUs (AMD EPYC, Intel Xeon).", "a core hole of a slab in VASP, in PBEsol and then r²SCAN and then HSE06, 3 runs (88 atoms): 372 to 613 s each on 16 vCPUs (AMD EPYC, Intel Xeon)."]}